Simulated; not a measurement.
{"formula": "SrCaZn2F8", "space_group": "I-4", "property": "large polarons", "method": {"name": "r²SCAN, by Fröhlich's model and Feynman's solution of it, from the band masses, the Born charges and the vibrations at Γ", "program": "dft", "known_error": "In our tests on six simple semiconductors and halides, the electrons' coupling lay within 20% of the value that follows from measurements in five (listed by Devreese, arXiv:cond-mat/0004497) and was half of it in CuCl (whose measured phonon we took from memory), and holes, edges of d or f bands and compounds of Pb, Bi or Po weren't tested."}, "notes": ["Masses are in electron masses, at the polar phonons' energy from each band edge, and α is the Fröhlich coupling. The model leaves out short-range forces, which can trap a carrier whatever its α.", "The remaining notes are on the crystal's structure and ground state.", "The gap of a halide in r²SCAN is typically 25 to 35% too narrow, by our tests."], "caution": "Some of these results are doubtful; see the notes after them.", "values": {"electron_frohlich_coupling": 5.31, "electron_polaron_binding_meV": 220, "electron_polaron_mass_m_e": 2.6, "hole_frohlich_coupling": 17.3, "hole_polaron_binding_meV": null, "hole_polaron_mass_m_e": null, "mean_longitudinal_polar_phonon_meV": 38}, "structure": {"cell": {"a": 5.352, "c": 11.311}, "sites": [["Sr", "2a", 0, 0, 0], ["Ca", "2c", 0, 0.5, 0.25], ["Zn", "2b", 0, 0, 0.5], ["Zn", "2d", 0, 0.5, 0.75], ["F", "8g", 0.1619, 0.258, 0.4096], ["F", "8g", 0.1804, 0.756, 0.8332]], "relaxed_in": "r²SCAN", "starting_structure": "a calculated one from the Alexandria database"}, "ground_state": {"method": "r²SCAN", "program": "dft", "energy_above_hull_meV_per_atom": 20, "magnetic_order": "none"}, "notes_on_the_results": {"notes": ["ε∞ is 2.25 and ε₀ is 11.5, and 1/ε∞ − 1/ε₀, as a mean over directions, is 0.358. The longitudinal polar modes that screen most lie between 15 and 63 meV. One mean stands for them only roughly.", "Electrons, at Γ: the conductivity mass is 0.57, and α uses ⟨√m⟩² = 0.57. Summed over the polar modes, α is 5.31, and with a mean phonon of 38 meV the length √(ħ/2mω) is 13.3 Å. The polaron is bound by 220 meV, and its mass is 2.6.", "Holes, at Γ: the conductivity mass is 5.5, and α uses ⟨√m⟩² = 5.9. Summed over the polar modes, α is 17.26, and with a mean phonon of 38 meV the length √(ħ/2mω) is 4.1 Å. The polaron is bound by 1310 meV, and its mass is 11000. The polaron's binding and mass count as no value, since so strongly coupled a carrier may well trap itself and hop, which a large polaron's model doesn't describe."]}, "run_times": {"this_property": ["r²SCAN DFPT Γ-point phonons, permittivity and Born charges with their ground state (12 atoms, 75 k-points, further k-points of its own for the field's response): 33 s on 16 vCPUs (Intel Xeon).", "r²SCAN single point with band energies (12 atoms, 75 k-points, bands at 49 k-points): 23 s on 4 vCPUs (Intel Xeon).", "Together these used 10 vCPU-minutes."]}}